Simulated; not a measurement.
{"material": "Au(111) on TiN(110) (rock salt structure)", "family": "metal films on conducting carbides and nitrides", "design": {"metal": "Au(111)", "substrate": "TiN(110)"}, "interface": "Au(111) on TiN(110) (rock salt structure)", "metal_structure": "fcc", "model": "A clean film on a clean face, at 0 K. It is strained to a common cell with at least six of its atoms to a layer, and never to a smaller one or a multiple of that, even where the two lattices match, so it usually meets the face at many different sites. The work of adhesion is the work to part them, or twice the metal's surface energy if that is less. The contact angle follows from it by the Young–Dupré equation.", "method": "r²SCAN+rVV10 with PAW at 450 eV, in the DFT code. The learned potential PET-MAD searched for the face's reconstruction and the film's placing, and DFT relaxed the lowest that it found, with the ceramic's lower half held and the film's outer layers rigid. There is no dipole correction. Each material's crystal and surface energy, and an insulator's band edges, were calculated once beforehand, and aren't among this design's timed runs.", "check_against_measurements": {"summary": "The work of adhesion was compared with published wetting, mostly read at second hand (Samsonov 1980, Xiao 1996, Nicholas 1998, Frage 2002, and others). Nearly all is of liquid drops, whose works were divided by 0.78, the median ratio of the liquids' measured tensions to the calculated surface energies. Only six pairs on these crystals were scored, too few for a verdict. Changes between Ag, Cu, Co and Ni on TiN were 0.89 J/m² off, against 1.68 for predicting none. The one change of substrate was 2.7 J/m² off, against a single doubtful angle for Co on ZrN, so the least change is supported only for a change of metal. On TiN and TiC, Ag, Cu, Co and Sn came out 0.5 to 1.2 J/m² too high. Pairs that reacted in the laboratory or were disputed were left out, though some are allowed here, such as Co on TiC. The angle was not scored, and the height is unchecked. Those six are all on the rock salt structure. Two that were found later, Cu on Mo₂C and Ag on Ti₂SnC, were missed by 0.1 and 0.2 J/m². The second was calculated to wet fully, so its value is just twice silver's surface energy. The other structures are unchecked, as are films of Sb, Bi and compounds.", "properties": {"work of adhesion": {"bar": "missed, with an error in a change of 1.30 J/m² where at most 0.45 was allowed, on 4 independent changes where 8 were needed", "least_change_taken_as_resolved": "1.5 J/m²"}}}, "work_of_adhesion_J_per_m2": 2.32, "work_to_part_J_per_m2": 2.32, "work_to_part_before_sides_relax_J_per_m2": 2.59, "work_to_part_by_PET_MAD_J_per_m2": 1.79, "contact_angle_degrees": 26, "metal_surface_energy_J_per_m2": 1.22, "ceramic_surface_energy_mean_of_both_faces_J_per_m2": 3.23, "first_layer_above_highest_ceramic_atom_angstrom": 2.4, "first_layer_to_nearest_ceramic_atom": {"Au–Ti": {"least_angstrom": 2.61, "mean_angstrom": 2.85}, "Au–N": {"least_angstrom": 2.51, "mean_angstrom": 2.93}}, "in_the_top_angstrom_of_a_cell_of_the_bare_face": "1 N and 1 Ti", "area_angstrom2": 75.7, "film_principal_strains": [0.0305, 0.0096], "angle_as_laid_between_film_shortest_in_plane_bond_and_face_shortest_repeat_degrees": 25.2, "k_mesh": [5, 2, 1], "structure_relaxed_by_PET_MAD": {"cell_angstrom": [[2.988, 4.225, 0.0], [-11.951, 8.45, 0.0], [0.0, 0.0, 27.925]], "elements": ["Ti", "Ti", "Ti", "Ti", "Ti", "Ti", "N", "N", "N", "N", "N", "N", "Ti", "Ti", "Ti", "Ti", "Ti", "Ti", "N", "N", "N", "N", "N", "N", "Ti", "Ti", "Ti", "Ti", "Ti", "Ti", "N", "N", "N", "N", "N", "N", "Ti", "Ti", "Ti", "Ti", "Ti", "Ti", "N", "N", "N", "N", "N", "N", "Ti", "Ti", "Ti", "Ti", "Ti", "Ti", "N", "N", "N", "N", "N", "N", "Ti", "Ti", "Ti", "Ti", "Ti", "Ti", "N", "N", "N", "N", "N", "N", "Au", "Au", "Au", "Au", "Au", "Au", "Au", "Au", "Au", "Au", "Au", "Au", "Au", "Au", "Au", "Au", "Au", "Au", "Au", "Au", "Au", "Au", "Au", "Au", "Au", "Au", "Au", "Au", "Au", "Au", "Au", "Au", "Au", "Au", "Au", "Au", "Au", "Au", "Au", "Au"], "positions_angstrom": [[-7.469, 10.562, 5.639], [-4.482, 6.337, 5.639], [-7.469, 6.337, 5.639], [-1.494, 6.337, 5.639], [-10.457, 10.562, 5.639], [-1.494, 2.112, 5.639], [-7.469, 8.451, 5.5], [-4.482, 4.226, 5.5], [-4.482, 8.451, 5.5], [-1.494, 4.226, 5.5], [-10.457, 8.451, 5.5], [1.494, 4.226, 5.5], [-8.964, 8.45, 6.86], [-2.988, 8.45, 6.86], [-5.976, 8.45, 6.86], [-2.988, 4.225, 6.86], [2.987, 4.225, 6.86], [-0.001, 4.225, 6.86], [-8.963, 10.563, 6.949], [-5.975, 6.338, 6.949], [-5.975, 10.563, 6.949], [-2.988, 6.338, 6.949], [-0.0, 2.112, 6.949], [-0.0, 6.338, 6.949], [-7.469, 10.563, 8.447], [-4.482, 6.338, 8.447], [-7.469, 6.338, 8.447], [-1.494, 6.338, 8.447], [1.494, 2.113, 8.447], [-1.494, 2.113, 8.447], [-7.469, 8.45, 8.447], [-4.482, 4.225, 8.447], [-4.482, 8.45, 8.447], [-1.494, 4.225, 8.447], [-10.457, 8.45, 8.447], [1.494, 4.225, 8.447], [-8.966, 8.449, 9.96], [-5.976, 4.225, 9.965], [-5.978, 8.446, 9.957], [-2.992, 4.232, 9.962], [-0.002, -0.001, 9.965], [-0.002, 4.226, 9.961], [-8.967, 10.562, 9.943], [-5.977, 6.335, 9.943], [-8.964, 6.335, 9.938], [-2.985, 6.34, 9.946], [0.004, 2.112, 9.942], [-2.988, 2.116, 9.938], [-7.474, 10.56, 11.513], [-4.487, 6.334, 11.521], [-7.489, 6.327, 11.523], [-1.474, 6.346, 11.525], [1.485, 2.107, 11.52], [-1.491, 2.113, 11.511], [-7.492, 8.444, 11.495], [-4.473, 4.227, 11.518], [-4.49, 8.442, 11.515], [-1.475, 4.226, 11.496], [-10.467, 8.444, 11.497], [1.499, 4.222, 11.493], [-9.002, 8.453, 12.898], [-2.984, 8.442, 12.888], [-6.008, 8.427, 12.851], [-2.95, 4.242, 12.871], [-8.971, 12.662, 12.919], [0.032, 4.227, 12.899], [-8.954, 10.552, 12.828], [-5.978, 6.329, 12.836], [-8.97, 6.335, 12.816], [-2.989, 6.348, 12.853], [-0.014, 2.114, 12.825], [-2.976, 2.112, 12.813], [-2.43, 12.869, 15.38], [-2.871, 9.831, 15.377], [-4.964, 14.469, 15.268], [-5.075, 11.655, 15.292], [-7.411, 16.286, 15.246], [-7.584, 13.079, 15.244], [-10.003, 17.608, 15.284], [-10.023, 14.82, 15.264], [-12.196, 19.455, 15.333], [-12.643, 16.462, 15.354], [-4.572, 10.014, 17.733], [-1.892, 11.207, 17.728], [-6.965, 11.645, 17.678], [-4.267, 12.965, 17.703], [-9.347, 13.305, 17.679], [-6.691, 14.604, 17.629], [-11.778, 14.927, 17.63], [-9.08, 16.229, 17.696], [-14.182, 16.654, 17.734], [-11.487, 17.911, 17.728], [-3.603, 11.333, 20.057], [-3.902, 8.375, 20.057], [-5.993, 13.023, 20.057], [-6.292, 10.065, 20.057], [-8.383, 14.713, 20.057], [-8.682, 11.756, 20.057], [-10.773, 16.403, 20.057], [-11.072, 13.446, 20.057], [-13.163, 18.093, 20.057], [-13.462, 15.136, 20.057], [-2.607, 12.741, 22.425], [-2.906, 9.784, 22.425], [-4.997, 14.431, 22.425], [-5.296, 11.474, 22.425], [-7.387, 16.122, 22.425], [-7.686, 13.164, 22.425], [-9.777, 17.812, 22.425], [-10.076, 14.854, 22.425], [-12.168, 19.502, 22.425], [-12.466, 16.544, 22.425]]}, "structure_relaxed_by_DFT": {"cell_angstrom": [[2.988, 4.225, 0.0], [-11.951, 8.45, 0.0], [0.0, 0.0, 27.925]], "elements": ["Ti", "Ti", "Ti", "Ti", "Ti", "Ti", "N", "N", "N", "N", "N", "N", "Ti", "Ti", "Ti", "Ti", "Ti", "Ti", "N", "N", "N", "N", "N", "N", "Ti", "Ti", "Ti", "Ti", "Ti", "Ti", "N", "N", "N", "N", "N", "N", "Ti", "Ti", "Ti", "Ti", "Ti", "Ti", "N", "N", "N", "N", "N", "N", "Ti", "Ti", "Ti", "Ti", "Ti", "Ti", "N", "N", "N", "N", "N", "N", "Ti", "Ti", "Ti", "Ti", "Ti", "Ti", "N", "N", "N", "N", "N", "N", "Au", "Au", "Au", "Au", "Au", "Au", "Au", "Au", "Au", "Au", "Au", "Au", "Au", "Au", "Au", "Au", "Au", "Au", "Au", "Au", "Au", "Au", "Au", "Au", "Au", "Au", "Au", "Au", "Au", "Au", "Au", "Au", "Au", "Au", "Au", "Au", "Au", "Au", "Au", "Au"], "positions_angstrom": [[-7.469, 10.562, 5.639], [-4.482, 6.337, 5.639], [-7.469, 6.337, 5.639], [-1.494, 6.337, 5.639], [-10.457, 10.562, 5.639], [-1.494, 2.112, 5.639], [-7.469, 8.451, 5.5], [-4.482, 4.226, 5.5], [-4.482, 8.451, 5.5], [-1.494, 4.226, 5.5], [-10.457, 8.451, 5.5], [1.494, 4.226, 5.5], [-8.964, 8.45, 6.86], [-2.988, 8.45, 6.86], [-5.976, 8.45, 6.86], [-2.988, 4.225, 6.86], [2.987, 4.225, 6.86], [-0.001, 4.225, 6.86], [-8.963, 10.563, 6.949], [-5.975, 6.338, 6.949], [-5.975, 10.563, 6.949], [-2.988, 6.338, 6.949], [-0.0, 2.112, 6.949], [-0.0, 6.338, 6.949], [-7.469, 10.563, 8.447], [-4.482, 6.338, 8.447], [-7.469, 6.338, 8.447], [-1.494, 6.338, 8.447], [1.494, 2.113, 8.447], [-1.494, 2.113, 8.447], [-7.469, 8.45, 8.447], [-4.482, 4.225, 8.447], [-4.482, 8.45, 8.447], [-1.494, 4.225, 8.447], [-10.457, 8.45, 8.447], [1.494, 4.225, 8.447], [-8.959, 8.452, 9.981], [-5.976, 4.225, 9.986], [-5.971, 8.449, 9.974], [-2.994, 4.23, 9.979], [0.0, -0.002, 9.977], [-0.004, 4.225, 9.977], [-8.964, 10.562, 9.936], [-5.979, 6.336, 9.935], [-8.964, 6.337, 9.934], [-2.985, 6.34, 9.937], [-0.0, 2.113, 9.935], [-2.987, 2.115, 9.933], [-7.465, 10.569, 11.515], [-4.49, 6.336, 11.502], [-7.488, 6.329, 11.518], [-1.467, 6.355, 11.512], [1.489, 2.111, 11.503], [-1.502, 2.114, 11.519], [-7.486, 8.45, 11.47], [-4.474, 4.231, 11.487], [-4.487, 8.448, 11.486], [-1.48, 4.23, 11.468], [-10.463, 8.45, 11.474], [1.496, 4.227, 11.468], [-8.996, 8.477, 12.894], [-2.981, 8.436, 12.869], [-6.002, 8.421, 12.852], [-2.955, 4.278, 12.871], [-8.967, 12.671, 12.884], [0.021, 4.209, 12.882], [-8.96, 10.558, 12.815], [-5.979, 6.343, 12.82], [-8.964, 6.341, 12.799], [-2.99, 6.342, 12.838], [-0.007, 2.12, 12.808], [-2.984, 2.111, 12.795], [-2.476, 12.845, 15.403], [-2.871, 9.776, 15.323], [-5.013, 14.378, 15.282], [-5.085, 11.571, 15.291], [-7.429, 16.37, 15.239], [-7.6, 12.99, 15.238], [-10.039, 17.671, 15.269], [-9.918, 14.89, 15.298], [-12.233, 19.473, 15.289], [-12.639, 16.428, 15.357], [-4.569, 10.012, 17.679], [-1.902, 11.174, 17.666], [-6.971, 11.616, 17.641], [-4.279, 12.953, 17.672], [-9.322, 13.31, 17.651], [-6.708, 14.604, 17.576], [-11.768, 14.921, 17.585], [-9.068, 16.254, 17.664], [-14.193, 16.648, 17.688], [-11.494, 17.927, 17.669], [-3.597, 11.335, 19.941], [-3.896, 8.377, 19.941], [-5.987, 13.025, 19.941], [-6.286, 10.067, 19.941], [-8.377, 14.715, 19.941], [-8.676, 11.757, 19.941], [-10.767, 16.405, 19.941], [-11.066, 13.447, 19.941], [-13.158, 18.095, 19.941], [-13.456, 15.137, 19.941], [-2.601, 12.743, 22.308], [-2.9, 9.785, 22.308], [-4.991, 14.433, 22.308], [-5.29, 11.475, 22.308], [-7.381, 16.123, 22.308], [-7.68, 13.166, 22.308], [-9.772, 17.813, 22.308], [-10.07, 14.856, 22.308], [-12.162, 19.503, 22.308], [-12.46, 16.546, 22.308]]}, "run_times": ["search of a film's placings with PET-MAD (112 atoms): 69 s on 16 vCPUs (AMD EPYC).", "r²SCAN+rVV10 relaxation of a slab, 5 runs (40 to 112 atoms): 95 to 378 s each on 16 vCPUs (AMD EPYC, Intel Xeon)."]}